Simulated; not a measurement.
{"formula": "FeAl6", "space_group": "Cmcm", "property": "lattice thermal conductivity", "of": {"temperature_K": 300}, "method": {"name": "the phonons' Boltzmann equation with three-phonon, four-phonon and isotope scattering but none by electrons, and wave-like tunnelling between branches, on forces from r²SCAN", "program": "The DFT code, phono3py 4.13 and FourPhonon 1.3, with our own scripts for the force constants", "known_error": "In our test on six metals, against the lattice's part in published calculations that have the electrons' scattering, three came within 15% and three were about 2 to 4 times too high, and four carbides and nitrides that we checked for their high values were 4 to 9 times too high."}, "notes": ["The conductivity is a mean over directions, for the perfect lattice as it is at 0 K, whether or not that survives to this temperature.", "The force constants were fitted to the forces in 100 randomly displaced supercells, without the long-range forces of Born charges, which need a gap.", "In r²SCAN the crystal has no gap, or one of under 0.1 eV. Heat that electrons carry, which is most of a good metal's, is left out, and so is their scattering of phonons. In our test, InAs, InSb and black phosphorus, whose calculated gaps are under 0.1 eV, came within 13% of their measured conductivities. Cu, TiC and θ-TaN came within 15% of the lattice's part in published calculations that have that scattering, but W was 4 times as high. Al was about 2 to 3.5 times as high as published even without it.", "The strongest bonds set the cubic forces' share, which says little of a loosely held atom.", "The carriers' medians are weighted by the heat that each mode carries, and that of the free path needn't be the product of the other two. These medians follow whichever modes still carry the heat, so more scattering can raise them.", "Branches are counted from the lowest at each wavevector.", "The phonons' mesh has 630 wavevectors, and a listed mode's share of the heat is that of all its equivalent wavevectors together. The modes nearest Γ also stand for the longer waves that the mesh misses, so their shares, and those of the lowest frequencies, depend on the mesh.", "Tunnelling between branches is in the conductivity, and is left out of the shares of the heat and of the medians. Tunnelling isn't calculated again for any figure in grains, with one isotope or without four-phonon scattering.", "The grains' walls are taken to scatter every phonon.", "The heat capacity and the diffusivity too are the vibrations' alone.", "The supercells' electrons are smeared by 0.2 eV, which weakens any anomaly that comes from the Fermi surface.", "Wavevectors q are in the reciprocal axes of the conventional cell.", "The remaining notes are on the crystal's structure and ground state.", "r²SCAN puts the magnetic metals Cr, Fe and Co too low in energy beside many of their compounds, so one that has been made can seem unstable, most of all where that element is among its competing phases."], "values": {"conductivity_W_per_m_K": 4.2, "conductivity_by_axis_W_per_m_K": {"a": 4.6, "b": 4.4, "c": 3.7}, "isotopically_pure_conductivity_W_per_m_K": 4.2, "conductivity_in_100_nm_grains_W_per_m_K": 3.4, "lattice_thermal_diffusivity_mm2_per_s": 1.7, "isochoric_heat_capacity_MJ_per_m3_K": 2.47, "heat_carriers": {"median_free_path_nm": 11, "median_speed_km_per_s": 3.8, "median_lifetime_ps": 2.5, "percent_of_heat_capacity_that_carries_half_the_heat": 1.2}, "frequency_below_which_heat_is_carried_cm-1": {"50%": 90, "90%": 255}, "percent_of_heat_by_frequency_cm-1": {"0 to 50": 19, "50 to 100": 35, "100 to 150": 19, "150 to 200": 10, "200 to 250": 6, "250 to 300": 5, "300 to 350": 3, "over 350": 2}, "percent_of_heat_by_branch": {"1": 12, "2": 24, "3": 24, "4": 6, "5": 5, "6": 4, "7 to 42": 25}, "modes_that_carry_the_most_heat": [{"branch": 3, "at": "q = (0, 1/9, 0)", "equivalent_wavevectors": 2, "frequency_cm-1": 46, "speed_km_per_s": 7.7, "lifetime_ps": 24, "percent_of_heat": 3.7}, {"branch": 3, "at": "q = (1/7, 1/9, 0)", "equivalent_wavevectors": 4, "frequency_cm-1": 68, "speed_km_per_s": 7.7, "lifetime_ps": 12, "percent_of_heat": 3.6}, {"branch": 3, "at": "q = (1/7, 0, 0)", "equivalent_wavevectors": 2, "frequency_cm-1": 54, "speed_km_per_s": 8.3, "lifetime_ps": 14, "percent_of_heat": 2.9}, {"branch": 3, "at": "q = (0, 1/9, 1/5)", "equivalent_wavevectors": 4, "frequency_cm-1": 76, "speed_km_per_s": 7.6, "lifetime_ps": 7.8, "percent_of_heat": 2.6}, {"branch": 3, "at": "q = (0, 0, 1/5)", "equivalent_wavevectors": 2, "frequency_cm-1": 55, "speed_km_per_s": 6.8, "lifetime_ps": 15, "percent_of_heat": 2.5}, {"branch": 2, "at": "q = (1/7, 1/9, 0)", "equivalent_wavevectors": 4, "frequency_cm-1": 43, "speed_km_per_s": 4.8, "lifetime_ps": 19, "percent_of_heat": 2.3}, {"branch": 2, "at": "q = (1/7, 1/9, 1/5)", "equivalent_wavevectors": 8, "frequency_cm-1": 55, "speed_km_per_s": 5.1, "lifetime_ps": 7.5, "percent_of_heat": 1.9}, {"branch": 2, "at": "q = (1/7, 0, 0)", "equivalent_wavevectors": 2, "frequency_cm-1": 29, "speed_km_per_s": 4.5, "lifetime_ps": 28, "percent_of_heat": 1.7}], "heat_capacity_weighted_anharmonic_linewidth_percent_of_frequency": 2.6, "cubic_forces_at_classical_thermal_displacements_percent_of_harmonic": 16, "four_phonon_percent_of_heat_carrying_phonons_scattering": 10, "tunnelling_percent_of_conductivity": 12}, "structure": {"cell": {"a": 7.378, "b": 6.392, "c": 8.706}, "sites": [["Fe", "4c", 0, 0.0388, 0.25], ["Al", "8e", 0.1767, 0, 0], ["Al", "8f", 0, 0.353, 0.0988], ["Al", "8g", 0.1819, 0.7088, 0.25]], "relaxed_in": "r²SCAN", "starting_structure": "a calculated one from the Materials Project"}, "ground_state": {"method": "r²SCAN", "program": "dft", "energy_above_hull_meV_per_atom": 6, "magnetic_order": "none"}, "notes_on_the_results": {"notes": ["The conductivity would be 12% higher without four-phonon scattering, and unchanged in the relaxation-time approximation.", "Our own correction for the longest sound waves, which phono3py's mesh samples poorly, gives 11% of the conductivity.", "A separate calculation of its harmonic spectrum, by frozen waves, found no imaginary mode at its own wavevectors."]}, "run_times": {"this_property": ["Drawing of randomly displaced supercells: 2 s on 4 vCPUs (AMD EPYC).", "r²SCAN single point, 104 runs: from 16 s (42 atoms, 30 k-points) to 2.9 min (70 atoms, 48 k-points) on 16 vCPUs, summing to 1.7 h.", "phono3py and FourPhonon, phonon Boltzmann transport with three-phonon scattering and randomly sampled four-phonon processes, after a fit of force constants to given forces (14 atoms, 630 three-phonon q-points): 4.3 min on 16 vCPUs (AMD EPYC).", "Together these used 28 vCPU-hours."]}}